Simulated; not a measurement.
{"formula": "MnP2O6", "space_group": "C2/c", "property": "band gap and magnetic moments under pressure", "method": {"name": "r²SCAN+U (U = 1.7 eV on Mn), from cells of slightly less and more volume with the shape and atoms relaxed, at 0 K", "program": "dft", "known_error": "In our tests of r²SCAN on nine mostly stiff crystals without moments, the gap's dE/d ln V was on average 1.0 eV from the measured one and its dE/dP 7 meV per GPa, though a soft crystal's error per GPa can be many times that, and those tests say nothing of a magnet's slopes."}, "notes": ["The remaining notes are on the crystal's structure and ground state.", "In our tests on oxides of divalent Mn or Ni, the gap in r²SCAN with a U was mostly too narrow, by up to 1.8 eV.", "r²SCAN+U can choose the wrong magnetic order, or give one to a crystal that really has none."], "caution": "Some of these results are doubtful; see the notes after them.", "values": {"gap_slope_with_pressure_meV_per_GPa": null, "gap_slope_with_log_volume_eV": null, "least_direct_gap_slope_with_log_volume_eV": null, "log_moment_slope_with_log_volume": 0.03, "hydrostatic_bulk_modulus_GPa": 54.8}, "structure": {"cell": {"a": 12.113, "b": 8.47, "c": 10.245, "beta": 119.44}, "sites": [["Mn", "4c", 0.25, 0.25, 0], ["Mn", "4e", 0, 0.5442, 0.25], ["P", "8f", 0.0091, 0.2335, 0.4782], ["P", "8f", 0.1938, 0.0069, 0.6943], ["O", "8f", 0.0343, 0.372, 0.4104], ["O", "8f", 0.0455, 0.257, 0.9189], ["O", "8f", 0.0792, 0.1128, 0.1525], ["O", "8f", 0.1378, 0.1354, 0.563], ["O", "8f", 0.2045, 0.423, 0.8229], ["O", "8f", 0.2282, 0.0775, 0.8406]], "relaxed_in": "r²SCAN+U (U = 1.7 eV on Mn)", "starting_structure": "a measured one from the Crystallography Open Database"}, "ground_state": {"method": "r²SCAN+U", "program": "dft", "energy_above_hull_meV_per_atom": 0, "band_gap_eV": 4.44, "magnetic_order": "ferrimagnetic", "kind_of_order_is_decided_in_this_method": false}, "notes_on_the_results": {"notes": ["With 2% less and more volume (steps of 0.02 in ln V), and the shape and atoms relaxed, in the same magnetic order, the pressure changes by +1.11 and −1.08 GPa, which is a bulk modulus of 54.8 GPa. Each 1% of volume changes a by 0.56%, b by 0.15% and c by 0.37%, and the angles too.", "The r²SCAN+U gap changes by −73 meV when squeezed and by +59 meV when stretched. Those make no single slope. The squeezed side alone gives a dE/d ln V of 3.63 eV and the stretched side 2.95, and neither counts as a result.", "The least direct gap changes by −69 meV when squeezed and by +59 meV when stretched. Those make no single slope. The squeezed side alone gives a dE/d ln V of 3.47 eV and the stretched side 2.97, and neither counts as a result.", "The integral of the spin density's size, which is 0.55 μB per atom, changes by −0.05% when squeezed and by +0.06% when stretched, so d ln m/d ln V is 0.03. The net moment doesn't change.", "The remaining notes are on the crystal's structure and ground state.", "The magnetic order is undecided, since the lowest states are too close to rank with confidence.", "The gap depends on the order: in r²SCAN+U and on the same k-points, another state, with opposed spins and no net moment, has a gap that is 0.14 eV wider."]}, "run_times": {"this_property": ["r²SCAN+U relaxation in a fixed cell, 11 runs (36 atoms, 100 k-points, spin-polarised): from 95 s (4 steps) to 3.1 min (8 steps) on 16 vCPUs (AMD EPYC), summing to 29 min.", "r²SCAN+U single point with band energies, 3 runs (36 atoms, 100 k-points, spin-polarised): from 60 s (bands at 54 k-points) to 68 s (bands at 53 k-points) on 16 vCPUs (AMD EPYC), summing to 3.2 min.", "Together these used 8.7 vCPU-hours."]}}